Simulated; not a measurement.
{"formula": "Ti5Al2", "space_group": "C2/m", "property": "magnetic moments under pressure", "method": {"name": "r²SCAN, from cells of slightly less and more volume with the shape and atoms relaxed, at 0 K", "program": "dft", "known_error": "In our tests of r²SCAN on three strongly magnetic metals, the net moment's fall with pressure was within 12% of the measured one in two of them, but three times too small in YFe₂, and in 29 crystals whose d ln m/d ln V was 1 or more, another meta-GGA found no magnetic order in half, and typically differed by a factor of two in the rest."}, "caution": "The crystal's structure or ground state is in some doubt; see the notes after the results.", "values": {"log_moment_slope_with_log_volume": 3.66, "hydrostatic_bulk_modulus_GPa": 111}, "structure": {"cell": {"a": 9.408, "b": 3.876, "c": 6.457, "beta": 96.61}, "sites": [["Ti", "2a", 0, 0, 0], ["Ti", "4i", 0.1445, 0, 0.4264], ["Ti", "4i", 0.2819, 0, 0.8568], ["Al", "4i", 0.4284, 0, 0.2874]], "relaxed_in": "r²SCAN", "starting_structure": "a calculated one from the Alexandria database"}, "ground_state": {"method": "r²SCAN", "program": "dft", "energy_above_hull_meV_per_atom": 39, "magnetic_order": "antiferromagnetic"}, "notes_on_the_results": {"notes": ["With 2% less and more volume (steps of 0.02 in ln V), and the shape and atoms relaxed, in the same magnetic order, the pressure changes by +2.30 and −2.13 GPa, which is a bulk modulus of 111 GPa. Each 1% of volume changes a by 0.36%, b by 0.29% and c by 0.35%, and the angles too.", "The integral of the spin density's size, which is 0.46 μB per atom, changes by −7.44% when squeezed and by +7.21% when stretched, so d ln m/d ln V is 3.66.", "The remaining notes are on the crystal's structure and ground state.", "DFT often gives a metal weak moments that the real one lacks, so this one's may not be real.", "In its magnetic order, a distortion strains the crystal by up to 0.3%, which is averaged out in the structure that is given."]}, "run_times": {"this_property": ["r²SCAN relaxation in a fixed cell, 11 runs (14 atoms, 448 k-points, spin-polarised): from 40 s to 2.7 min (both of those: 3 steps) on 16 vCPUs, summing to 15 min."]}}